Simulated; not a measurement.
{"formula": "Bi2AsTe", "space_group": "R-3m", "property": "surface energy and work function", "of": {"face": "(1 0 -1 4)", "termination": "Bi, with AsTe at 0.13 Å beneath it as cut"}, "method": {"name": "r²SCAN+rVV10 on a slab", "program": "dft", "known_error": "In our r²SCAN tests, work functions were 0.2 eV too low on average and up to 0.7 (37 faces of 16 crystals), and five elements' mean surface energies within 21% of measurement; compounds' are untested."}, "notes": ["The surface stress is rough: in our test on one face of a metal, it went from 0.8 to 1.9 N/m with the mesh and the thickness.", "The cut breaks 5.2 Bi–As (2.99 Å) and 5.2 Bi–Te (3.22 Å) bonds per nm², for the two new faces together.", "The slab is bare and stoichiometric. A learned potential (PET-OMat) chose its cut and starting positions, from which r²SCAN+rVV10 relaxed it. A reconstruction may have been missed, and no other thickness was tried.", "The values leave out spin–orbit coupling."], "caution": "Some of these results are doubtful; see the notes after them.", "structure": {"cell": {"a": 4.495, "c": 20.328}, "sites": [["Bi", "6c", 0, 0, 0.2602], ["As", "3a", 0, 0, 0], ["Te", "3b", 0, 0, 0.5]], "relaxed_in": "r²SCAN+rVV10", "starting_structure": "a calculated one from the Alexandria database", "slab": {"atoms": 20, "thickness_A": 15.5, "surface_cell": {"a": 4.5, "b": 8.54, "gamma": 90.0}}}, "values": {"surface_energy_J_per_m2": 0.4, "work_function_eV": 4.16, "tensile_surface_stress_averaged_over_directions_N_per_m": 0.3, "outer_atoms_move_out_from_slab_middle_A": {"Bi": -0.29}}, "ground_state": {"method": "r²SCAN+rVV10", "program": "dft", "energy_above_hull_meV_per_atom": 95, "magnetic_order": "none"}, "notes_on_the_results": {"notes": ["The atoms of so soft a crystal can stay where the learned potential left them, with forces under the limit, so the outer atoms' moves are unsure.", "The remaining notes are on the crystal's structure and ground state.", "Spin–orbit coupling takes the ground state's density of states at the Fermi level from 0.54 to 0.41 per eV per atom."]}, "run_times": {"this_property": ["The learned potential PET-OMat, first guess at the structure, which DFT may not use (4 atoms): 8 s on 4 vCPUs (AMD EPYC).", "The learned potential PET-OMat, screening and relaxations of candidate slabs, 4 runs (at most 112 atoms): from 26 s (1 face) to 2.2 min (13 faces) on 16 vCPUs, summing to 3.9 min.", "r²SCAN+rVV10 relaxation in a fixed cell, 4 runs (cell with vacuum): from 11 s (8 atoms, 81 k-points, 5 steps) to 54 s (32 atoms, 27 k-points, 9 steps) on 16 vCPUs (AMD EPYC), summing to 2.1 min.", "r²SCAN+rVV10 single point, 4 runs: from 20 s (8 atoms, 910 k-points) to 55 s (32 atoms, 52 k-points, cell with vacuum) on 16 vCPUs (AMD EPYC), summing to 2.1 min.", "r²SCAN+rVV10 single point, 4 runs: from 12 s (8 atoms, 169 k-points, cell with vacuum) to 1.8 min (4 atoms, 1,911 k-points) on 4 vCPUs, summing to 3.4 min.", "Together these used 2.4 vCPU-hours.", "These runs were for 4 cuts of its faces together."]}}